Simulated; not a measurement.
{"formula": "Ag2MgSiTe4", "space_group": "I-42m", "property": "point defect", "of": {"defect": "Si on Mg's site"}, "method": {"name": "HSE06 supercell at one k-point, with the atoms held where r²SCAN+rVV10 left them after a search in PBEsol, and corrected for its size", "program": "VASP 6.6.1, with our DFT code for the band gap and the permittivities, and pydefect 0.10.1 for the correction"}, "notes": ["Charges from +2 to −2 were calculated, in a supercell of 48 atoms whose images lie 11.7 Å apart. There, at one mean-value k-point, away from Γ, VASP relaxed 19 defect structures with PBEsol, and then, with r²SCAN+rVV10, the best at each charge that the defect held. A relaxation stops, often at its first step in the second functional, once it is predicted to gain under 4 meV more in the first or 8 meV in the second, and that gain is counted. One that runs out of steps may have up to 50 meV left. The size correction (after Kumagai and Oba) uses a static permittivity of 9.8 to 9.9 by axis.", "Only the nearest neighbours are listed, so longer bonds may be left out.", "The remaining notes are on the crystal's structure and ground state.", "r²SCAN+rVV10 puts Cu's and Ag's filled d levels too high, so such a compound's gap is typically 0.6 to 1.1 eV too narrow, and can close.", "With spin–orbit coupling a gap in r²SCAN+rVV10 is usually too narrow, so it needn't be nearer the real one than the gap without."], "caution": "Some of these results are doubtful; see the notes after them.", "structure": {"cell": {"a": 6.27, "c": 12.535}, "sites": [["Ag", "4d", 0, 0.5, 0.25], ["Mg", "2a", 0, 0, 0], ["Si", "2b", 0, 0, 0.5], ["Te", "8i", 0.2297, 0.2297, 0.3799]], "relaxed_in": "r²SCAN+rVV10", "starting_structure": "a calculated one, made by putting other elements into a structure from the Materials Project or the Crystallography Open Database and relaxing it with the learned potential PET-OMat"}, "values": {"host_band_gap_eV": 1.42, "stable_charges": [2, 1, 0, -1], "transition_levels": [{"charges": "+2/+1", "above_valence_band_eV": 0.23, "below_conduction_band_eV": 1.19}, {"charges": "+1/0", "above_valence_band_eV": 0.38, "below_conduction_band_eV": 1.04}, {"charges": "0/-1", "above_valence_band_eV": 1.34, "below_conduction_band_eV": 0.08}]}, "ground_state": {"method": "r²SCAN+rVV10", "program": "our DFT code", "energy_above_hull_meV_per_atom": 30, "magnetic_order": "none"}, "notes_on_the_results": {"notes": ["VASP then ran HSE06 on five of the defect's structures and on the perfect cell, with the atoms held. Those are the states that were stable in r²SCAN or might become so, and the hybrid hasn't tested any other charge. The valence-band top is the perfect cell's highest level, moved by r²SCAN's step from its k-point to the true top, and the gap of 1.4 eV is HSE06's by our DFT code. These values leave out spin–orbit coupling, which narrows the ground state's gap by 0.18 eV.", "As the Fermi level rises through the gap, the defect's charge goes from +2 to +1, then 0, then −1. (+2/+1) lies 0.23 eV above the valence-band top and 1.19 eV below the conduction-band bottom. (+1/0) lies 0.38 eV above the valence-band top and 1.04 eV below the conduction-band bottom. (0/−1) lies 1.34 eV above the valence-band top and 0.08 eV below the conduction-band bottom.", "Counting from the valence-band top, the study from r²SCAN+rVV10's energies, in the same gap, has (+2/+1) at 0.24 eV; (+1/0) at 0.41 eV; (0/−2) at 1.35 eV. Not all of that study's levels are settled.", "At a charge of +2, it has 4 Te at 2.62 Å, where Mg had 4 Te at 2.83 Å. At a charge of +1, with one unpaired electron and 58% of the atoms' spin on one Si and two Te, it has 4 Te at 2.68 Å, where Mg had 4 Te at 2.83 Å. At a charge of 0, it has 4 Te at 2.72 to 2.79 Å, where Mg had 4 Te at 2.83 Å, and lies 0.5 Å off the site. At a charge of −1, with one unpaired electron and 59% of the atoms' spin on three Si and two Te, it has 4 Te at 2.68 to 2.72 Å, where Mg had 4 Te at 2.83 Å, and lies 0.3 Å off the site.", "That near the valence-band top, and at so high a charge, (+2/+1) may not lie in the gap at all, given the error of the correction for the cell's size.", "The charge +1 is stable by only 0.07 eV, which is within this method's error, so it may not be stable at all. The level (0/−1) lies so near the conduction-band bottom that the charge −1 may not be stable."], "on_the_method": {"known_error": "This sort of defect wasn't checked systematically, but donors' levels deeper than 0.1 eV were 0.3 eV from measured ones on average, and anion vacancies' 0.5 eV."}}, "run_times": {"this_property": ["Our DFT code, r²SCAN single point, 2 runs (8 atoms): 10 s (36 k-points) and 12 s (147 k-points) on 4 vCPUs (AMD EPYC).", "Our DFT code, r²SCAN single point with band energies, 2 runs (8 atoms, 36 k-points): 12 s (bands at 17 k-points) and 16 s (bands at 39 k-points) on 4 vCPUs (AMD EPYC).", "Our DFT code, HSE06 single point with band energies (8 atoms, 75 k-points, bands at 3 k-points): 78 s on 16 vCPUs (AMD EPYC).", "Our DFT code, r²SCAN single point with band energies (8 atoms, 75 k-points, bands at 4 k-points): 12 s on 4 vCPUs (Intel Xeon Platinum 8488C).", "Our DFT code, r²SCAN DFPT Γ-point phonons, permittivity and Born charges with their ground state (8 atoms, 5×5×5 k-mesh, 7×7×7 k-mesh for the density and further k-points of its own for the field's response): 4.6 min on 4 vCPUs (Intel Xeon 6975P-C).", "pydefect, finite-size charge corrections, 22 runs: 2 to 3 s each on 4 vCPUs, summing to 61 s.", "Its runs, timed or not, include those on the perfect crystal, and the semilocal search for the defect's structures."]}}